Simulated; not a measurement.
{"formula": "Ba2Ag3In4Ga", "space_group": "P-4m2", "property": "Bader charges", "method": {"name": "r²SCAN, with Bader's analysis of the density", "program": "our DFT code", "known_error": "In our tests on over 100 crystals, our DFT code's and VASP's mean charges of an element differed by 0.01 e in the median, and by about 0.3 e at most, in perchlorates, where our DFT code's match a calculation with all the electrons."}, "notes": ["Sites are numbered by element in the order of the structure's list, and are given only where an element's atoms differ by 0.05 e or more.", "A Bader charge is not an oxidation state: in a salt it's usually smaller, and in an alloy it also counts how the atoms share the space.", "Our own script averages the atoms' charges, and gives any maximum of the density on a bond between two like atoms of a non-metal or metalloid to those atoms.", "Electrons between the atoms, as in an electride, count as an atom's unless the density has a maximum there."], "structure": {"cell": {"a": 4.77, "c": 11.76}, "sites": [["Ba", "2g", 0, 0.5, 0.2444], ["Ag", "1a", 0, 0, 0], ["Ag", "2g", 0, 0.5, 0.6343], ["In", "1c", 0.5, 0.5, 0.5], ["In", "1d", 0, 0, 0.5], ["In", "2g", 0, 0.5, 0.8734], ["Ga", "1b", 0.5, 0.5, 0]], "relaxed_in": "r²SCAN", "starting_structure": "a calculated one from the Alexandria database"}, "values": {"mean_charges_e": {"Ba": 1.27, "Ag": -0.65, "In": -0.07, "Ga": -0.34}, "charges_of_unlike_sites_e": {"Ag1": -0.53, "Ag2": -0.71, "In1": 0.01, "In2": 0.01, "In3": -0.14}, "mean_basin_volumes_Å3": {"Ba": 28.4, "Ag": 26.4, "In": 26.8, "Ga": 24.1}}, "ground_state": {"method": "r²SCAN", "program": "our DFT code", "energy_above_hull_meV_per_atom": 38, "magnetic_order": "none"}, "run_times": {"this_property": ["Our DFT code, r²SCAN single point with Bader charges (10 atoms, 384 k-points): 56 s on 4 vCPUs (AMD EPYC)."]}}